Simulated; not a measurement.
{"formula": "Sc2Mg3Zn3", "space_group": "Pm", "property": "optical response and colour of a metal", "method": {"name": "r²SCAN", "program": "dft", "known_error": "In our tests on 21 metals, its reflectance near 633 nm missed the measured one by 4 percentage points in the median, but by 19 to 28 in copper, TiN and AuAl₂, and in an earlier test by 38 in VN."}, "notes": ["The spectrum is that of independent particles, without local fields or spin–orbit coupling. The free electrons' damping isn't calculated, but taken as 0.1 eV. The transitions between bands are smeared by 0.1 eV, and their lifetimes, which would smooth peaks and dips, are left out.", "A reflectance is a flat surface's at normal incidence, and the colour is that of its mirror reflection in daylight. They and ε are means over polarisations. The film is free-standing and has that mean ε, and the sunlight is AM1.5G. The sphere is far smaller than the wavelength, and a value for a range is a mean over photon energy.", "The lowest plasmon is taken as the first energy at which ε₁ rises through zero with an ε₂ under 2, or under 5 if that zero is sharp. The strongest peak of energy loss can lie far higher. Over 8 eV ε₁ often grazes zero, so the plasmon can be many eV wide, and another zero could have counted. Its energy hasn't been tested against measurement."], "caution": "The crystal's structure or ground state is in some doubt; see the notes after the results.", "structure": {"cell": {"a": 5.838, "b": 4.585, "c": 5.978, "beta": 109.21}, "sites": [["Sc", "1a", 0, 0, 0], ["Sc", "1b", 0.2817, 0.5, 0.7695], ["Mg", "1a", 0.4915, 0, 0.5263], ["Mg", "1a", 0.976, 0, 0.495], ["Mg", "1b", 0.7562, 0.5, 0.2113], ["Zn", "1a", 0.5058, 0, 0.0395], ["Zn", "1b", 0.2758, 0.5, 0.269], ["Zn", "1b", 0.7697, 0.5, 0.7083]], "relaxed_in": "r²SCAN", "starting_structure": "a calculated one from the Open Quantum Materials Database"}, "values": {"unscreened_plasma_energy_of_free_electrons_eV": 4.19, "least_unscreened_plasma_energy_over_polarisations_eV": 3.11, "polarisation_of_plasmon_and_onset": "in the direction in which the crystal conducts best", "lowest_plasmon_eV": 12.77, "interband_onset_eV": null, "reflectance_percent": {"450 nm": 52, "550 nm": 55, "633 nm": 59, "650 nm": 60}, "permittivity_at_633_nm": {"ε1": -5.7, "ε2": 17}, "interband_ε2": {"0.5 eV": 73, "0.75 eV": 44, "1 eV": 34, "1.25 eV": 28, "1.5 eV": 23, "2 eV": 16, "3 eV": 12, "5 eV": 6.6}, "plasmonic_quality_−ε1/ε2_at_633_nm": 0.34, "colour_CIELAB": {"L*": 79, "a*": 1, "b*": 4, "C*": 4}, "sunlight_absorbed_by_an_opaque_piece_percent": 37, "daylight_through_a_10_nm_film_percent": 28, "width_of_hyperbolic_range_eV": 0.0, "absorption_of_a_small_sphere_in_water_um2_per_um3": {"400 to 700 nm": 19, "700 to 1350 nm": 5.3}, "mean_interband_ε2_from_800_to_2500_nm": 37}, "ground_state": {"method": "r²SCAN", "program": "dft", "energy_above_hull_meV_per_atom": 70, "magnetic_order": "none"}, "notes_on_the_results": {"notes": ["The free electrons' plasma energy is 4.19 eV (4.8 along b, 4.4 at 34° from a and 3.1 at 53° from c). The plasmon is given for light polarised in the direction in which the crystal conducts best. With the transitions between bands, the lowest plasmon lies at 12.77 eV, where that polarisation's ε₁ rises through zero and ε₂, with the free electrons' part, is 0.28.", "For light polarised in the direction in which the crystal conducts best, the ε₂ of the transitions between bands is already over 1 at 0.3 eV, the lowest energy that is looked at, so no onset is given. A clear window, in which it stays under 1 just above the plasmon, is looked for only where the plasmon lies under 5 eV.", "At 633 nm, depending on the polarisation, the reflectance runs from 57 to 62%, a contrast of 5 points.", "The absorption of a small sphere of it in water has no strong, clear peak between 0.5 and 5 eV, but rises to 69 μm² per μm³ by 5 eV. The sphere's plasmon needs ε₁ near −3.5 and a small ε₂.", "The remaining notes are on the crystal's structure and ground state.", "The crystal's relaxation moved far from the starting structure."]}, "run_times": {"this_property": ["r²SCAN single point with independent-particle optics (8 atoms, 420 k-points, 210-point k-mesh for the optics, 102 bands, k·p interpolation between the k-points): 2.4 min on 4 vCPUs (Intel Xeon)."]}}